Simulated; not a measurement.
{"property": "capture of carriers at a defect's level", "host": "monoclinic HfO₂", "formula": "HfO2", "space_group": "P2_1/c", "defect": "Cu on a site of Hf", "symbol": "Cu_Hf", "level": "(+1/0)", "series": ["Capture at the levels of Cu_Hf in monoclinic HfO₂", "Capture at the (+1/0) level of Cu_Hf in monoclinic HfO₂, alone and with a neighbouring defect", "Capture at the (+1/0) level of defects on a site of Hf in monoclinic HfO₂", "Capture at the (+1/0) level of Cu on a cation's site, in several hosts"], "method": "Every value is calculated by DFT, and not measured, in our plane-wave PAW DFT code. Each is under its method's name: the screened hybrid HSE06; DD-r²SCAN, which is r²SCAN with a share of 1/ε∞ = 0.22 of unscreened exact exchange; the middle-range hybrid HISS; or plain r²SCAN, whose gap is too narrow. The cell has 144 sites, on r²SCAN's lattice, with one mean-value k-point and smooth cutoffs centred on 510 eV (HSE06 and HISS) and 540 eV (DD-r²SCAN and r²SCAN). Each charge's start came from a search of many sites, shapes and spins in r²SCAN and HSE06. HSE06 relaxed those starts. To find two states that a downhill path joins, one charge's structure is then given the other charge and relaxed. Each method relaxed both states at those spins, and followed each along the line through the minima, with closed shells kept unpolarised. Lower electronic states were searched for at both minima's structures, and not at the other points. The points take a looser SCF tolerance than the default, which moved a test's energy by under 0.2 meV. Where the carrier leaves its orbital on the defect, the difference of the two curves is extended as a straight line. Levels have Kumagai and Oba's correction (Phys. Rev. B 89, 195205), and count from that method's own band edges. The ions beyond the cell are added, as a second vibration that a point charge displaces, to the relaxation energies, Huang–Rhys factors, light, barriers and cross-sections. Cross-sections follow Alkauskas, Yan and Van de Walle (Phys. Rev. B 90, 075202), on each method's anharmonic curves. All take HSE06's electron–phonon coupling with the bands within 26 meV of the edge, uncorrected for the cell's charge, and a point charge's Sommerfeld factor at HSE06's harmonic mean mass. That analysis is by our own code. There is no spin–orbit coupling, dispersion term, vibrational entropy or narrowing of the gap by vibrations.", "lab_check": {"result": "This kind missed most of the marks that were set before it was compared with measurements. Only its levels passed. The figures are HSE06's, mostly for Si, Ge and GaN, and no gate oxide or silicon nitride was checked.", "levels": "Passed in HSE06 and DD-r²SCAN, and missed in the other two. 55 of 57 were found, and missed by 0.13 eV on average (10% of the gap), and by up to 0.67. DD-r²SCAN's missed by 0.13, HISS's by 0.18 and r²SCAN's by 0.28. Differences within a host missed by 0.14 eV, which is 90% of their mean size, though those over 0.2 eV had the right sign in 93% of pairs. The only three in oxides (Ga₂O₃ and ZnO) were all about 0.4 eV too shallow (34 to 71% of their depth). HSE06's gaps of GaN and AlN are 8% too narrow, and the other hybrids' 5 to 16% too wide. Oxides' gaps may be further off.", "relaxation_energies": "Missed. 20 were too large by 0.17 eV on average (53% of the measured mean), as an offset and not a factor, and the other hybrids' were larger still. In GaN about 0.07 eV of that comes from how the measured ones are defined. Changes within a host were good to 28%, and those over 0.1 eV had the right sign in 96% of pairs. Ten phonon energies were 37% too low, largely as they leave out the ions beyond the cell.", "light": "Missed. All 16 energies were too low, by 0.45 eV on average (17%; DD-r²SCAN's missed by 12% and HISS's by 11%) and by up to 1.3 in ZnO, though changes over 0.2 eV within a host all had the right sign. Ten widths in GaN were within 11% on average, but their order was unreliable.", "cross_sections": "Missed badly. 30 of 44 got a value. The 16 that release under three times their relaxation energy were off by a median factor of 10, and by up to 10⁵. The other 14 were off by a median factor of about 6,000, and by up to 10¹⁰ or more, nearly all too low, as were all 7 at attractive centres.", "barriers": "Missed. The cross-sections' own had a value for only 11, which missed by 0.02 eV on average, or as much as their size. Of the 16 classical barriers on the curves, 8 were under 0.1 eV, and the rest were 0.12 to 2.3 eV. So a high barrier or a small cross-section here doesn't show that the real capture is slow."}, "known_error": "A random sample, of 69 levels of 25 defects, was repeated in HSE06 in a cell about twice as large, at one k-point. In gaps over 2 eV the levels moved by 0.3% of the gap on average, the relaxation energies by 1.5% of their mean and the barriers by 5% of theirs. In narrower gaps those were 1.3%, 7% and 27%, the last mostly in a few cases. Cross-sections typically moved under twofold, but at worst by over 10⁵ (in Ge). By the later, fuller set of those repeats, about one in nine distances between the minima, and one in seven Huang–Rhys factors, moved by 10% or more. Searching 26 crossings in all coordinates changed their barriers by about 20% of their mean, and lowered 5 by over 0.1 eV. In a small cell, VASP's HSE06 repeated 172 sums of the two relaxation energies to 0.3% of their mean in the wider gaps, and to 0.5% in the narrower. In one more it ended in another electronic state, and was 55% higher. A barrier that rests on an extended curve is rough. Searching 47 defects again, with three times the random moves, found a state that was over 0.1 eV lower at 5 of their 154 stable charges (3%), all in oxides.", "definitions": "Q is the mass-weighted distance along the straight line from the higher charge's minimum (x = 0) to the lower's (x = 1). A charge's relaxation energy is its energy at the other's structure above its own minimum. Its phonon energy is from the cell's curvature along Q about that minimum, and its Huang–Rhys factor counts the phonons in its relaxation. A barrier on the curves is the least classical energy at which the two states meet, with the carrier at its band's edge. Tunnelling or a crossing off the line can make a real activation energy far lower, and a repulsive centre's field adds to it. Marcus's is (released − λ)²/4λ, for the mean relaxation energy λ, where the two are within twofold. A capture is inverted if it releases more than the final charge's relaxation energy. Light's energies are vertical ones, between the level and that band's edge. They're given where they lie in the gap and both charges keep the carrier on the defect, and don't show that it glows. A width is at half height, for a Gaussian. It takes one vibration along the line for all those in the cell, and so is narrower than they would give wherever soft and stiff ones both take part. A cross-section is for direct capture by many phonons alone, into one final structure, and is the coefficient over √(3kT/m), with the density-of-states mass. It leaves out capture through excited or hydrogen-like states, other vibrations, Auger capture and light, so a real one can be far larger. The carrier is taken to be in its band, though many oxides trap holes by themselves. A host's atom between the sites, with an empty site beside it, has sometimes just swung aside by about 1 Å, with its bonds whole. A small v is a vacancy.", "notes_with_values_in_HSE06_unless_they_name_another_method": ["In this host HSE06 traps a hole with no defect, about 0.11 eV from its band's edge. So a defect binds one only by as much as its level is deeper than that.", "Some of these results are doubtful; see the notes after them."], "band_gap_eV": {"HSE06": 5.72, "DD-r²SCAN": 6.58, "HISS": 6.58, "r²SCAN": 4.59}, "level_above_valence_band_eV": {"HSE06": 0.35, "DD-r²SCAN": 0.84, "HISS": 0.87}, "distance_between_the_minima_u½Å": {"HSE06": 3.15, "DD-r²SCAN": 3.26, "HISS": 3.34}, "longest_move_of_an_atom_Å": {"HSE06": 0.18, "DD-r²SCAN": 0.18, "HISS": 0.18}, "part_of_each_relaxation_energy_from_ions_beyond_the_cell_eV": 0.28, "states": [{"charge": 1, "net_spin_μB": 2, "structure_in_HSE06": "One Cu lies 0.75 Å from a 7-fold site of Hf, with 4 O at 1.80 to 1.84 Å.", "relaxation_is_a_rough_one_from_an_extended_curve_in": "HSE06 and DD-r²SCAN", "relaxation_energy_eV": {"HSE06": 0.86, "DD-r²SCAN": 1.06, "HISS": 1.18}, "phonon_energy_meV": {"HSE06": 24, "DD-r²SCAN": 24, "HISS": 25}, "Huang_Rhys_factor": {"HSE06": 28.0, "DD-r²SCAN": 35.0, "HISS": 39.0}}, {"charge": 0, "net_spin_μB": 1, "structure_in_HSE06": "One Cu lies 0.78 Å from a 7-fold site of Hf, with 4 O at 1.80 to 1.89 Å.", "relaxation_energy_eV": {"HSE06": 1.04, "DD-r²SCAN": 1.11, "HISS": 1.17}, "phonon_energy_meV": {"HSE06": 28, "DD-r²SCAN": 28, "HISS": 28}, "Huang_Rhys_factor": {"HSE06": 31.0, "DD-r²SCAN": 33.0, "HISS": 35.0}}], "electron_capture": {"reaction": "Cu_Hf(+1) + e⁻ → Cu_Hf(0)", "centre": "attractive", "energy_released_eV": {"HSE06": 5.37, "DD-r²SCAN": 5.74, "HISS": 5.71}, "barrier_rests_on_an_extended_curve_in": "DD-r²SCAN and HISS", "barrier_on_the_curves_eV": {"HSE06": "over 2.5", "DD-r²SCAN": "over 2.5", "HISS": "over 2.5"}, "Marcus's_barrier_eV": {"HSE06": "over 2.5", "DD-r²SCAN": "over 2.5", "HISS": "over 2.5"}, "emitted_light_eV": {"HSE06": 4.33, "DD-r²SCAN": 4.63, "HISS": 4.53}, "its_width_at_0_K_eV": {"HSE06": 0.47, "DD-r²SCAN": 0.48, "HISS": 0.49}, "doubts_on_the_cross_section": "In HSE06 the capture releases over three times its relaxation energy, where one vibration gives far too little, and other routes usually take over. An attractive centre often captures much faster through its hydrogen-like states.", "direct_multiphonon_cross_section_at_300_K_cm²": {"HSE06": "under 1e-24", "DD-r²SCAN": "under 1e-24", "HISS": "under 1e-24"}, "in_HSE06": {"coupling_eV_per_u½Å": 0.028, "coupling_taken_at": "Cu_Hf(+1)", "Sommerfeld_factor_at_300_K": 10.0}}, "hole_capture": {"reaction": "Cu_Hf(0) + h⁺ → Cu_Hf(+1)", "centre": "neutral", "energy_released_eV": {"HSE06": 0.35, "DD-r²SCAN": 0.84, "HISS": 0.87}, "barrier_rests_on_an_extended_curve_in": "DD-r²SCAN", "barrier_on_the_curves_eV": {"DD-r²SCAN": 0.01, "HISS": 0.02}, "Marcus's_barrier_eV": {"HSE06": 0.09, "DD-r²SCAN": 0.01, "HISS": 0.02}, "absorbed_light_that_frees_the_carrier_eV": {"HSE06": 1.39, "DD-r²SCAN": 1.95, "HISS": 2.04}, "doubts_on_the_cross_section": "A value over 1.4e-14 cm² passes what s-wave scattering allows at 300 K, so it only shows that the capture is very fast.", "direct_multiphonon_cross_section_at_300_K_cm²": {"HSE06": 1.5e-15, "DD-r²SCAN": 3e-14, "HISS": 2e-14}, "its_range_among_the_hybrids_in_decades": 1.3, "in_HSE06": {"coupling_eV_per_u½Å": 0.035, "coupling_taken_at": "Cu_Hf(+1)", "Sommerfeld_factor_at_300_K": 1.0, "coefficient_at_300_K_cm³_per_s": 9.9e-09, "cross_section_cm²": {"150 K": 5.9e-16, "450 K": 2.4e-15}, "its_activation_energy_near_300_K_eV": 0.03}}, "agreement_between_methods": {"the_level_lies": {"in the gap's lower half": "HSE06, DD-r²SCAN and HISS"}, "the_lower_barrier_on_the_curves_is": {"the hole's": "HSE06, DD-r²SCAN and HISS"}, "the_electron's_capture_is": {"inverted": "HSE06, DD-r²SCAN and HISS"}, "the_hole's_capture_is": {"not inverted": "HSE06, DD-r²SCAN and HISS"}, "range_of_λ_among_the_hybrids_as_percent_of_its_mean": 21}, "atoms_in_HSE06": {"orbital_that_takes_the_carrier": "By Löwdin's projections at x = 0.5 and one k-point, which can make like atoms differ, it has 70% on O4 (mostly p), and 3% on the half of the atoms that is furthest from the defect.", "bonds_and_near_distances_that_change_most_Å_from_+1_to_0": ["Hf2–O4 2.411 → 2.132", "Hf1–O4 2.323 → 2.177", "O7–Hf2 2.097 → 2.231", "Hf1–O8 2.153 → 2.232", "O6–Hf3 2.307 → 2.241", "O3–Cu1 1.827 → 1.887"], "columns": "atom | place at x = 0, in Å from the defect's middle | move to x = 1, in Å | moments at x = 0 and 1, in μB | Bader charges likewise", "nearest_atoms": ["Cu1 | 0.00 0.00 0.00 | 0.12 -0.05 0.01 | 0.02 0.00 | 1.40 1.39", "O1 | 0.92 1.54 0.08 | 0.04 0.00 0.00 | 0.04 0.01 | -1.18 -1.19", "O2 | -0.85 -1.46 -0.69 | 0.05 -0.04 0.02 | 0.01 0.00 | -1.24 -1.27", "O3 | -1.24 0.98 -0.92 | 0.04 -0.03 0.03 | -0.01 0.00 | -1.21 -1.25", "O4 | 1.31 -0.88 0.94 | 0.17 -0.05 -0.03 | 0.84 0.03 | -0.71 -1.20", "O5 | 0.97 -3.60 0.06 | 0.01 -0.07 -0.05 | 0.02 0.00 | -1.35 -1.36", "Hf1 | 2.29 -0.41 2.99 | -0.03 -0.03 -0.11 | 0.02 0.01 | 2.77 2.78", "Hf2 | 2.75 -2.67 0.23 | -0.08 0.10 0.04 | 0.00 0.00 | 2.77 2.77", "O6 | 3.28 1.09 1.70 | 0.06 0.04 0.00 | 0.02 0.00 | -1.41 -1.41", "O7 | 3.76 -4.11 -0.92 | 0.00 -0.01 0.00 | 0.00 0.00 | -1.40 -1.41", "O8 | 3.40 -1.45 4.51 | 0.00 -0.01 -0.01 | 0.00 0.00 | -1.40 -1.41", "Hf3 | 4.50 2.17 3.34 | -0.01 -0.01 -0.01 | 0.00 0.00 | 2.77 2.77"]}, "curves_in_HSE06": {"columns": "x | Q in u½Å | the cell's energy in eV above its own minimum, of Cu_Hf(+1) | of Cu_Hf(0). Brackets mark a point that the curve leaves out, as one charge's electrons are changing their state there or before it, and a dash one that wasn't obtained.", "points": ["-1.95 | -6.15 | 2.617 | 5.252", "-1.45 | -4.55 | 1.408 | 3.722", "-0.95 | -2.99 | 0.601 | 2.494", "-0.46 | -1.44 | 0.141 | 1.492", "0.00 | 0.00 | 0.000 | 0.753", "0.25 | 0.79 | 0.041 | 0.442", "0.50 | 1.57 | 0.163 | 0.206", "0.75 | 2.36 | 0.344 | 0.054", "1.00 | 3.15 | (0.380) | 0.000", "1.41 | 4.43 | (0.529) | 0.166", "1.76 | 5.54 | (0.974) | 0.633", "2.10 | 6.59 | (1.754) | 1.437", "2.42 | 7.61 | (2.936) | 2.643"]}, "host_crystal": {"primitive_cell_Å": ["5.1136 0.0000 -0.0068", "0.0000 5.1816 0.0000", "-0.8647 0.0000 5.2237"], "supercell_matrix": [[-1, 2, -1], [1, 2, 1], [2, -1, -1]], "nearest_image_Å": 12.4, "means_over_directions_in_r²SCAN": {"optical_permittivity": 4.55, "static_permittivity": 17.6, "mean_longitudinal_optical_phonon_meV": 83}, "masses_of_one_band_and_valley_in_HSE06": {"electron": {"density_of_states": 1.6, "harmonic_mean": 1.3}, "hole": {"density_of_states": 3.1, "harmonic_mean": 2.7}}}, "notes_on_the_results": {"notes_with_values_in_HSE06_unless_they_name_another_method": ["The search for starts, in HSE06 or r²SCAN, met a state well under its own lowest Cu_Hf(+1), at this charge or another, in which the host had rearranged further or another defect had formed. That state wasn't taken as a start.", "In the search for starts Cu_Hf(+1) had another spin within 0.1 eV, so its spin is undecided.", "The search for starts, in HSE06 or r²SCAN, met a state well under its own lowest Cu_Hf(0), at this charge or another, in which the host had rearranged further or another defect had formed. That state wasn't taken as a start.", "In r²SCAN a carrier spread over the cell on relaxing, so there are no values.", "With no defect, this host traps two holes in HSE06 as an O–O bond, and this level is little deeper than that, if at all. "]}, "run_times": ["HSE06 relaxation and search for lower electronic states in our DFT code, 3 runs (144 atoms): 40 to 52 s each on one H200.", "HSE06 in our DFT code: both charges' relaxations, the points of both curves, and the searches for lower electronic states (144 atoms): 434 s on one H200.", "HSE06 relaxation of the perfect supercell, and band edges in the primitive cell, in our DFT code (144 atoms): 19 s on one H200.", "HSE06 electron–phonon couplings with the band edges in our DFT code (144 atoms): 115 s on one H200.", "DD-r²SCAN in our DFT code: both charges' relaxations, the points of both curves, and the searches for lower electronic states (144 atoms): 620 s on one H200.", "DD-r²SCAN relaxation of the perfect supercell, and band edges in the primitive cell, in our DFT code (144 atoms): 17 s on one H200.", "HISS in our DFT code: both charges' relaxations, the points of both curves, and the searches for lower electronic states (144 atoms): 476 s on one H200.", "HISS relaxation of the perfect supercell, and band edges in the primitive cell, in our DFT code (144 atoms): 49 s on one H200.", "r²SCAN in our DFT code: both charges' relaxations, the points of both curves, and the searches for lower electronic states (144 atoms): 1,408 s on 32 vCPUs (AMD EPYC).", "r²SCAN relaxation of the perfect supercell, and band edges in the primitive cell, in our DFT code (144 atoms): 20 s on 32 vCPUs (AMD EPYC)."]}